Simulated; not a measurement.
{"formula": "AlCr2S4", "space_group": "Fd-3m", "property": "band gap", "method": {"name": "HSE06, without phonons or spin–orbit coupling", "program": "dft", "known_error": "In our tests HSE06 left no gap in two magnets that are measured to have one of about 1 eV or more."}, "notes": ["The calculation keeps the crystal's symmetry, so it could miss a gap that needs orbitals or charges to order, or atoms to pair.", "The remaining notes are on the crystal's structure and ground state.", "Without a U, r²SCAN can turn an insulating sulfide or selenide with moments into a metal, as r²SCAN did GaV₄S₈ in our tests, though most such metals had no gap in HSE06 either.", "r²SCAN can give a metal moments that are too large, or that the real one lacks, and can choose the wrong order."], "caution": "The crystal's structure or ground state is in some doubt; see the notes after the results.", "values": {"band_gap_eV": 0.0}, "structure": {"origin_choice": 2, "cell": {"a": 10.044}, "sites": [["Al", "8a", 0.125, 0.125, 0.125], ["Cr", "16d", 0.5, 0.5, 0.5], ["S", "32e", 0.2563, 0.2563, 0.2563]], "relaxed_in": "r²SCAN", "starting_structure": "a calculated one from the Alexandria database"}, "ground_state": {"method": "r²SCAN", "program": "dft", "energy_above_hull_meV_per_atom": 28, "band_gap_eV": 0.0, "magnetic_order": "ferromagnetic", "kind_of_order_is_decided_in_this_method": false}, "notes_on_the_results": {"notes": ["Neither spin has a gap at the Fermi level in HSE06.", "The remaining notes are on the crystal's structure and ground state.", "The magnetic order is undecided, since the lowest states are too close to rank with confidence."]}, "run_times": {"this_property": ["HSE06 single point with band energies, 2 runs (14 atoms, 4×4×4 k-mesh, bands at 3 k-points, spin-polarised): 71 to 73 s each on 16 vCPUs (AMD EPYC).", "PBEsol+U single point, 6 runs (14 atoms, 2×2×2 k-mesh, spin-polarised): 4 to 5 s each on 4 vCPUs, summing to 28 s.", "PBEsol+U search for the lowest filling of the orbitals (14 atoms, 2×2×2 k-mesh, spin-polarised, light settings): 58 s on 4 vCPUs (Intel Xeon 6975P-C).", "Together these used 44 vCPU-minutes."]}}